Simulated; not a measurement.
{"formula": "KV2SbO8", "space_group": "C2/m", "property": "electric field gradients and quadrupole couplings", "method": {"name": "r²SCAN", "program": "dft", "known_error": "In our tests on 74 crystals, 83 quadrupole couplings of various elements lay typically 10% from the measured ones, and within 25% four times in five, though small ones can be far off."}, "notes": ["The gradients are for atoms at rest. Vzz is the tensor's principal value of largest size. A coupling is the size of eQVzz/h, for the isotope's tabulated quadrupole moment Q (Stone, IAEA, INDC(NDS)-0833, 2021). A site's number counts its element's sites in the structure's order.", "Spin–orbit coupling is left out, which can move the gradients at and beside Sb. In our tests it moved some heavy elements' by next to nothing, and Bi's in Bi₂Se₃ by over half.", "The remaining notes are on the crystal's structure and ground state.", "In a chromate or an alkali metal's vanadate, the gap in r²SCAN can be too wide, as four were by 15 to 23% in our tests."], "values": {"sites": {"K": {"Vzz_1e21_V_per_m2": -2.15, "asymmetry": 0.27, "isotope": "39K", "quadrupole_coupling_size_MHz": 3.14, "highest_NQR_line_MHz": 1.59}, "V": {"Vzz_1e21_V_per_m2": -2.58, "asymmetry": 0.77, "isotope": "51V", "quadrupole_coupling_size_MHz": 3.24, "highest_NQR_line_MHz": 0.649}, "Sb": {"Vzz_1e21_V_per_m2": -1.82, "asymmetry": 0.7, "Vzz_axis": "along b", "isotope": "121Sb", "quadrupole_coupling_size_MHz": 23.9, "highest_NQR_line_MHz": 6.64}, "O1": {"Vzz_1e21_V_per_m2": 7.38, "asymmetry": 0.16, "isotope": "17O", "quadrupole_coupling_size_MHz": 4.57, "highest_NQR_line_MHz": 1.36}, "O2": {"Vzz_1e21_V_per_m2": 0.53, "asymmetry": 0.47, "isotope": "17O", "quadrupole_coupling_size_MHz": 0.331, "highest_NQR_line_MHz": 0.096}, "O3": {"Vzz_1e21_V_per_m2": 8.77, "asymmetry": 0.29, "isotope": "17O", "quadrupole_coupling_size_MHz": 5.43, "highest_NQR_line_MHz": 1.6}}}, "structure": {"cell": {"a": 8.741, "b": 5.643, "c": 7.747, "beta": 93.69}, "sites": [["K", "2a", 0, 0, 0], ["V", "4i", 0.3715, 0, 0.7047], ["Sb", "2c", 0, 0, 0.5], ["O", "4i", 0.224, 0, 0.5466], ["O", "4i", 0.3117, 0, 0.8965], ["O", "8j", 0.0181, 0.2412, 0.3185]], "relaxed_in": "r²SCAN", "starting_structure": "a calculated one from the Alexandria database"}, "ground_state": {"method": "r²SCAN", "program": "dft", "energy_above_hull_meV_per_atom": 0, "magnetic_order": "none"}, "notes_on_the_results": {"notes": ["By Löwdin's projections, Sb's p orbital along the axis of Vzz holds 0.58 electrons, and the two across it 0.57 each on average. These counts move charge from anions to cations, so they compare only between sites with like neighbours, and to about 0.03 electron. In our tests an imbalance of under 0.2 electron followed the gradient poorly."]}, "run_times": {"this_property": ["r²SCAN single point with electric field gradients (12 atoms, 196 k-points): 27 s on 4 vCPUs (Intel Xeon).", "r²SCAN single point (12 atoms, 196 k-points): 35 s on 4 vCPUs (Intel Xeon).", "Together these used 4.1 vCPU-minutes."]}}